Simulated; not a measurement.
{"formula": "Zr6AuTe2", "space_group": "P-62m", "property": "plasma frequency and Fermi velocity", "method": {"name": "r²SCAN", "program": "The DFT code and BoltzTraP2 26.3.1", "known_error": "In our tests on 28 metals, its plasma frequencies missed the measured ones by 13% in the median and were mostly too high, most of all in the magnets Fe and FeSn, at 1.7 and 2.6 times the measured."}, "notes": ["BoltzTraP2 interpolated the bands from 108 irreducible k-points. The sums over the Fermi surface are at 300 K, without spin–orbit coupling. The plasma frequency is Drude's, unscreened. All electrons are taken to have one mean free path λ, which isn't calculated. Correlations that make electrons heavier are left out."], "caution": "Some of these results are doubtful; see the notes after them.", "values": {"plasma_frequency_eV": 2.48, "rms_fermi_velocity_1e5_m_per_s": 3.23, "resistivity_times_mean_free_path_1e-16_ohm_m2": 28.3, "lowest_plasma_frequency_eV": 1.15, "highest_plasma_frequency_eV": 3.98, "resistivity_times_mean_free_path_along_best_axis_1e-16_ohm_m2": 11.9, "resistivity_times_mean_free_path_along_worst_axis_1e-16_ohm_m2": 93.2}, "structure": {"cell": {"a": 7.727, "c": 3.87}, "sites": [["Zr", "3f", 0.4105, 0, 0], ["Zr", "3g", 0.7489, 0, 0.5], ["Au", "1a", 0, 0, 0], ["Te", "2d", "1/3", "2/3", 0.5]], "relaxed_in": "r²SCAN", "starting_structure": "a calculated one from the Alexandria database"}, "ground_state": {"method": "r²SCAN", "program": "dft", "energy_above_hull_meV_per_atom": 0, "magnetic_order": "none"}, "notes_on_the_results": {"notes": ["The plasma frequency is 1.15 eV in the ab plane and 3.98 along c, with a root mean square of 2.48. On their own k-mesh, these sums have 0.50 states per eV and atom at the Fermi level.", "The resistivity times λ is 93.2 × 10⁻¹⁶ Ω m² in the ab plane and 11.9 along c, with a harmonic mean of 28.3.", "Its free electrons move almost only along one direction. Such a metal often opens a gap by a Peierls distortion, which needs a larger cell or less symmetry than the relaxation allows."]}, "run_times": {"this_property": ["r²SCAN single point with band energies, 2 runs (9 atoms, 250 k-points): 19 s (bands at 49 k-points) and 33 s (bands at 108 k-points) on 4 vCPUs (AMD EPYC).", "r²SCAN single point with band energies (9 atoms, 250 k-points, bands at 320 k-points): 21 s on 16 vCPUs (AMD EPYC).", "BoltzTraP2, band interpolation and Boltzmann transport, 2 runs (9 atoms, 9 bands): 3 s (49 irreducible k-points) and 3 s (108 irreducible k-points) on 4 vCPUs (Intel Xeon).", "Together these used 9.5 vCPU-minutes."]}}